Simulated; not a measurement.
{"step": "CH3CH(CH3)O* → CH3C(CH3)O* + H*", "face": "Al₃Ti(110)", "about": "Part of a network of reactions for the thermal atomic layer deposition of Al3Ti on itself. The slab was cut from the crystal at rev-vdW-DF2's lattice (a = 3.833, c = 8.610 Å), and is 8.1 Å thick, with its lowest 57% of atoms held and Al outermost. In rev-vdW-DF2 it had the lowest surface energy of 23 endings of 9 low-index faces that aren't polar, each in its smallest cell, at chemical potentials midway between those of the film's equilibria with its two neighbouring solids. In rev-vdW-DF2's tests of this slab with Cl, CO and an adatom, a finer k-mesh than the energies' moved an energy of adsorption by up to 0.03 eV (1.9%), a wider cell (where the site was the same) by 0.007 eV (0.5%), and more held layers by 0.07 eV (4.5%), where the percentages are of those energies' mean size.", "method": "Plane-wave PAW DFT in our DFT code. rev-vdW-DF2 made the structures and vibrations, from starts that learned potentials proposed, and r²SCAN+rVV10, optB88-vdW and RPBE are single points on those structures. optB88-vdW is close kin to rev-vdW-DF2, so their agreement shows little, and RPBE has no dispersion, so it binds large fragments too weakly. A star marks what is adsorbed. Each fragment is alone in its cell on a clean face, where a film that grows is crowded and rough. Energies are electronic, with no zero-point energy unless they say so. The slab is Al66Ti18, with its lowest 48 atoms held, in a cell of 1.40 nm² by 27.5 Å, with a dipole correction. Its k-mesh is 2×2 shifted for structures and 3×3 shifted for energies, which are extrapolated from a Gaussian smearing of 0.2 eV. Each energy had a search for lower electronic states. rev-vdW-DF2's also tested for a magnet, and the other methods have spin only where it found one. Wavenumbers are with the slab held still, so by the reduced mass the stretch of a bond to one of its atoms is too low, by up to about half where that atom is much the lighter. Reactants and products are each at their lowest found, and apart, from runs that aren't among those timed here. Atoms count as bonded within 1.22 times the sum of their covalent radii plus 0.1 Å, and hollows of different stacking aren't told apart.", "search": "The learned potential PET-MAD began 18 scans and 40 guesses with the bonds half made, and refined the lowest, which it also tried at 24 other places. Another learned potential climbed from 32 copies of the lowest tops. DFT tried 4 of the lowest paths, and a lower one may exist. Moves between sites and conformers are taken to be faster than the step. One calculator jumped between all these structures, which is the likely cause of any warning on its trajectory's energy.", "known_errors": ["Against 15 barriers of small molecules on Ru, Rh, Ir and NiAl, derived from measurements (three are those of functionals that match molecular beams, one of them RPBE), the mean absolute error was 0.41 eV (46% of the mean size) in rev-vdW-DF2, 0.50 (55%) in r²SCAN+rVV10, 0.35 (39%) in optB88-vdW and 0.16 (18%) in RPBE. On average rev-vdW-DF2 put the 7 from the gas 0.56 eV (77%) too low, the 5 splittings on the surface 0.29 eV (31%) too low and the 3 recombinations 0.28 eV (22%) too high. In rev-vdW-DF2, 29 differences between them of over 0.2 eV (0.87 on average) were 58% off, and 86% had the right sign. So rev-vdW-DF2 missed our pass mark (0.2 eV and 25%, with differences under 50% off and 85% right in sign). RPBE met it. Trends between faces are barely tested. No measured case had a halogen, a precursor or a large ligand, or was on Mo or a silicide.", "A random 162 steps were searched again on PET-MAD alone, about three times as hard and from another seed. In rev-vdW-DF2 its top was over 0.1 eV lower (about 14% of a typical barrier) in 24, and that much higher in 11. Only 10 of the lower ones were converged saddles that lead to the products, and those were at most 0.5 eV lower.", "As a test of the program alone, VASP made r²SCAN+rVV10 single points on the same structures for 1099 steps of smaller fragments without spin. Its barriers differed from our DFT code's by a mean 0.004 eV (0.6% of their mean size), and by at most 0.03."], "outcome": "The top is a saddle that was converged on DFT's forces, with a negative curvature along its mode. DFT relaxations from its two sides gave the structures before and after it. Those could stop at 0.05 eV/Å, so either may be a shelf and no true minimum.", "top_above_the_reactants_eV": {"rev-vdW-DF2": 1.61, "r²SCAN+rVV10": 1.72, "optB88-vdW": 1.67, "RPBE": 1.72, "range": "0.11 eV, 7% of their mean size (0.11 eV without RPBE)"}, "reaction_energy_eV": {"rev-vdW-DF2": 0.95, "r²SCAN+rVV10": 1.06, "optB88-vdW": 0.92, "RPBE": 1.36, "range": "0.44 eV, 41% of their mean size (0.14 eV without RPBE)", "signs": "agree"}, "rates": {"about": "By transition-state theory, at kT/h over the highest in free energy of the top and the two sides, with no tunnelling, diffusion or count of equivalent paths. Where two fragments meet, a constant is per site, and is to be multiplied by both coverages. The adsorbate's atoms vibrate harmonically on a rigid slab, with imaginary modes and those under 50 cm⁻¹ raised to that, which understates the entropy of what is loosely bound.", "°C": [200, 300, 400], "forward": {"rev-vdW-DF2_zero_point_change_to_the_top_eV": -0.23, "rev-vdW-DF2_prefactor_over_the_top_at_300_°C_per_s": "1.2e+13", "log10_rate_constant_per_s": {"rev-vdW-DF2": [-1.7, 0.9, 2.8], "r²SCAN+rVV10": [-2.9, 0.0, 2.0], "optB88-vdW": [-2.3, 0.4, 2.4], "RPBE": [-2.9, 0.0, 2.0], "range": [1.2, 0.9, 0.8], "range_without_RPBE": [1.2, 0.9, 0.8]}}, "backward": {"rev-vdW-DF2_zero_point_change_to_the_top_eV": -0.05, "rev-vdW-DF2_prefactor_over_the_top_at_300_°C_per_s": "8.1e+13", "log10_rate_constant_per_s": {"rev-vdW-DF2": [7.3, 8.5, 9.4], "r²SCAN+rVV10": [7.4, 8.6, 9.5], "optB88-vdW": [6.5, 7.8, 8.8], "RPBE": [10.5, 11.2, 11.7], "range": [4.0, 3.4, 2.9], "range_without_RPBE": [0.9, 0.8, 0.7]}}}, "in_rev-vdW-DF2": {"apart": {"CH3CH(CH3)O*": "O to 2 Al", "CH3C(CH3)O*": "C to 1 Al; O to 1 Al and 1 Ti", "H*": "H to 2 Al and 1 Ti"}, "along_the_path": {"before": {"eV_against_the_top_on_the_structures_mesh": -1.64, "parting_C5–H6_Å": 1.11, "bonded": "O to 2 Al"}, "top": {"eV_against_the_top_on_the_structures_mesh": 0.0, "parting_C5–H6_Å": 1.85, "bonded": "H to 1 Al and 1 Ti; O to 1 Al"}, "after": {"eV_against_the_top_on_the_structures_mesh": -0.37, "parting_C5–H6_Å": 3.09, "bonded": "H to 2 Al and 1 Ti; O to 1 Al"}}, "at_the_top": {"bonds_to_the_slab_Å": {"H6–Al(s)": [1.98], "H6–Ti(s)": [2.01], "O11–Al(s)": [1.85]}, "own_bonds_Å": {"C1–C5": 1.5, "C5–C7": 1.5, "C5–O11": 1.31}, "bader_charge_e": -1.05, "bader_charges_e": {"C1": 0.01, "C5": 0.71, "C7": 0.01, "O11": -1.33}, "work_function_eV": {"clean": 4.3, "with_it": 3.84}, "d_band_centre_of_the_bonded_atoms_when_clean_eV": 1.23, "largest_move_of_a_slab_atom_Å": 0.24, "wavenumbers_cm-1": "507i 44 75 91 133 166 190 227 327 417 478 570 714 768 874 921 937 1027 1104 1229 1324 1336 1346 1397 1401 1420 1432 2893 2903 2964 2973 3018 3024", "structure_Å": "C1 0.00 0.00 3.05; H2 -0.20 -0.27 4.10; H3 0.59 -0.82 2.60; H4 0.59 0.93 3.04; C5 -1.32 0.17 2.35; H6 -0.65 0.61 0.68; C7 -2.15 1.35 2.74; H8 -1.57 2.28 2.78; H9 -2.54 1.15 3.76; H10 -3.02 1.47 2.08; O11 -1.92 -0.91 1.93; Ti(s) -0.93 1.29 -1.19; Al(s) 0.45 -0.83 -0.13; Al(s) -2.43 -0.99 0.15"}}, "run_times": ["a search for a fragment's poses with the learned potential PET-MAD (95 atoms): 500 s on 16 vCPUs (AMD EPYC).", "a search for a step's saddles with the learned potential PET-MAD (95 atoms): 1,251 s on 16 vCPUs (AMD EPYC).", "rev-vdW-DF2 search for a saddle and its ends in our DFT code, with the learned potential PET-MAD choosing the steps, 2 runs (95 atoms): 424 to 3,613 s each on 16 vCPUs (Intel Xeon).", "rev-vdW-DF2 relaxation of a slab in our DFT code (84 atoms): 22 s on 16 vCPUs (AMD EPYC).", "rev-vdW-DF2 single point on a slab in our DFT code, with a search for lower electronic states, 3 runs (84 to 95 atoms): 15 to 220 s each on 16 vCPUs (AMD EPYC).", "r²SCAN+rVV10 single point on a slab in our DFT code, with a search for lower electronic states, 2 runs (84 to 95 atoms): 85 to 106 s each on 16 vCPUs (AMD EPYC).", "optB88-vdW single point on a slab in our DFT code, with a search for lower electronic states, 2 runs (84 to 95 atoms): 29 to 113 s each on 16 vCPUs (AMD EPYC, Intel Xeon).", "RPBE single point on a slab in our DFT code, with a search for lower electronic states, 2 runs (84 to 95 atoms): 21 to 38 s each on 16 vCPUs (AMD EPYC).", "searches for saddles and their ends with a learned potential, and not DFT (95 atoms): 9 s on one shared H100.", "rev-vdW-DF2 force constants of an adsorbate by finite differences in our DFT code, 2 runs (95 atoms): 465 to 474 s each on 16 vCPUs (AMD EPYC)."]}